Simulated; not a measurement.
{"material": "amorphous SiO₂/largely crystalline HfO₂ with an oxide layer of 50% Ce and 50% Sc", "family": "dipole layers between amorphous silica and largely crystalline hafnia", "design": {"dopant": "Sc", "codopant": "Ce", "share": 50}, "added_cations_1e14_per_cm2": {"Ce": 3.63, "Sc": 3.63}, "method": "Learned potentials made this structure. NEP89 quenched the two films, and PET-MAD relaxed them, and then, with every mass set to 25 u, melted the middle of the stack at 5000 K, held it at 3200 K for 4.5 ps, cooled it to 1400 K in 9 ps and then to 100 K, and relaxed it. r²SCAN at 500 eV (PAW, Γ point, dipole correction) then relaxed it for up to 12 steps, towards 0.12 eV/Å. Atoms tagged 0 stayed where the potentials put them, and those tagged 2 moved as one body. The undoped stacks' and crystalline oxides' values were calculated beforehand in the DFT code, with the same PAW files. A threshold shift is the vacuum step of a blank, which is the same stack with a layer of HfO₂, less this stack's.", "check_against_measurements": "This method missed its check: for six elements, differences between mean shifts were 0.32 V off, where 0.25 was allowed and predicting no change gives 0.44. That supports a large change's direction, and not its size. The other quantities are unchecked. No measured shift was compared for Ce. Measured with Sc alone, in other stacks: −0.05 V for a whole film of its oxide, with fixed charge taken out (Adachi et al., ECS Transactions 11(4), 157, 2007).", "limits": "There is no silicon channel, gate metal or fixed charge, and the layer was put at the interface by hand. The potentials have no explicit long-range electrostatics. PET-MAD's energies favour large dipoles more than r²SCAN's do, so it probably exaggerates differences between layers. The slab's free faces can set its gap. The melt's height is fixed by an assumed volume for each oxide, which the added thickness mostly repeats.", "note": "This is one small glass. Its step scatters from glass to glass by 0.6 to 1.2 V, depending on the layer, so only the mean of many is a prediction. A state's shares are as the DFT code divides it among the atoms, and another division would give other shares.", "zero_of_the_shifts": "The blank only adds HfO₂ to HfO₂, which should shift nothing, yet its vacuum step lies 0.26 ± 0.05 V from that of the stack with no layer, for an unknown cause. So the zero of these shifts is unsure by about that much, and those from the blank were mostly more negative than the measured ones.", "threshold_shift_of_all_cells_V": {"mean": -0.417, "standard_error": 0.062, "cells": 126, "mean_from_the_stack_with_no_layer": -0.152}, "r2SCAN": {"vacuum_step_hafnia_less_silica_eV": -1.138, "slab_gap_eV": 1.525, "highest_filled_state_shares": {"O": 0.95, "Si": 0.0, "Hf": 0.05, "Ce": 0.0, "Sc": 0.0}, "lowest_empty_state_shares": {"O": 0.04, "Si": 0.0, "Hf": 0.0, "Ce": 0.95, "Sc": 0.0}, "threshold_shift_V": 0.17, "largest_force_left_eV_per_angstrom": 0.317, "dopants": {"Ce": {"effective_coordination_number": 4.36, "oxygen_bond_angstrom": 2.208, "share_of_its_oxygens_on_Si": 0.39, "share_of_its_oxygens_on_Hf": 0.5}, "Sc": {"effective_coordination_number": 4.73, "oxygen_bond_angstrom": 2.065, "share_of_its_oxygens_on_Si": 0.26, "share_of_its_oxygens_on_Hf": 0.84}}, "Si_O_Si_bridges": 42, "oxygens_on_one_Si": 12, "O_O_bonds": 0}, "structure_from_the_learned_potentials": {"cell_angstrom": [10.5, 10.5, 29.0], "elements": "O O O Si O O Si O O Si Si Si O O Si Si O Si O Si O Si Si Si O O Si O Si O O O Si Si O O Si O O Si O O Si O O O O O O O O O O Si O Si Si O O Si O O O O O O O O Si O O O O Hf Hf O O O O O O O O Hf Hf O O Hf O O O Hf O O O O Hf Hf O O O O Hf O Hf O O O Hf O Hf Hf O O O O O Hf Hf Hf O O O Hf Hf O O Hf O Hf O O O Hf O Hf O O O O Hf O Hf O O Ce O O O O O O O Sc Ce Ce O Sc Sc O Sc Ce O O O O", "tags": "0110111100111100010000100000110111010111101111010000110011100111100010102121122122212112121111111122221112222122121112211221221112222211211222111111111111111111111111", "positions_angstrom": [[9.99, 1.163, 5.326], [6.826, 1.198, 10.956], [4.547, 7.902, 13.827], [6.334, 0.602, 7.116], [10.192, 8.151, 9.268], [2.723, 3.44, 11.796], [7.159, 3.704, 11.749], [0.526, 9.274, 11.34], [8.33, 4.993, 7.818], [7.31, 4.896, 9.083], [0.004, 1.831, 9.277], [4.25, 8.67, 9.813], [8.398, 9.603, 10.549], [0.408, 2.939, 10.416], [10.016, 8.405, 7.707], [2.273, 7.023, 6.936], [2.165, 5.665, 6.038], [7.598, 6.62, 11.469], [5.89, 4.426, 8.402], [10.462, 2.546, 6.115], [2.137, 4.033, 8.107], [7.879, 7.685, 5.893], [4.12, 4.308, 11.574], [8.198, 4.75, 6.202], [9.816, 9.944, 7.206], [5.176, 10.099, 6.564], [4.969, 8.501, 6.786], [7.59, 0.715, 6.097], [8.659, 1.566, 13.603], [7.264, 6.298, 9.894], [8.616, 7.689, 7.33], [4.391, 5.576, 12.557], [1.165, 4.001, 11.382], [9.671, 8.619, 10.722], [2.608, 6.528, 8.461], [7.655, 3.755, 10.197], [9.007, 10.452, 5.881], [5.488, 3.385, 11.785], [3.926, 4.791, 10.035], [7.751, 0.437, 9.876], [2.602, 0.388, 11.73], [3.49, 7.952, 6.341], [4.833, 7.159, 12.417], [9.05, 7.358, 11.571], [8.986, 1.408, 9.546], [8.884, 1.956, 15.219], [8.546, 9.016, 5.129], [7.497, 5.214, 12.278], [6.987, 0.029, 8.481], [0.841, 7.789, 6.985], [8.214, 6.169, 5.359], [1.482, 3.083, 5.754], [2.716, 9.208, 9.62], [1.46, 8.648, 15.26], [6.249, 7.796, 6.048], [5.566, 3.624, 7.003], [2.545, 5.145, 9.248], [6.42, 7.491, 12.135], [1.035, 0.615, 9.516], [2.477, 4.132, 6.522], [10.492, 2.224, 7.698], [7.936, 2.833, 12.848], [4.117, 7.539, 10.995], [5.07, 9.851, 10.56], [0.483, 4.42, 12.765], [5.664, 2.043, 7.316], [4.088, 3.887, 6.375], [4.992, 8.235, 8.375], [1.742, 10.111, 10.581], [6.736, 4.058, 5.955], [1.419, 5.273, 10.403], [9.41, 3.754, 5.772], [3.532, 0.359, 21.857], [9.069, 0.324, 19.654], [2.12, 5.616, 22.342], [2.434, 3.744, 18.302], [2.369, 9.157, 20.175], [8.74, 2.117, 23.822], [8.742, 9.113, 23.823], [2.384, 5.543, 20.185], [1.004, 0.366, 22.057], [6.256, 3.867, 22.057], [0.683, 9.117, 23.869], [6.367, 5.693, 18.418], [10.036, 0.365, 23.449], [1.922, 2.111, 16.082], [2.088, 7.32, 18.396], [2.121, 9.116, 22.342], [4.914, 2.201, 20.018], [8.741, 5.617, 23.824], [7.66, 3.867, 18.351], [9.133, 3.771, 19.786], [10.178, 2.07, 19.985], [7.638, 9.184, 20.165], [5.192, 0.444, 18.269], [2.402, 2.077, 20.215], [3.644, 7.382, 19.704], [6.317, 2.15, 18.54], [8.784, 7.36, 21.865], [3.49, 9.114, 23.815], [8.784, 0.361, 21.866], [0.682, 2.117, 23.87], [1.2, 9.251, 18.259], [4.874, 9.03, 19.868], [1.14, 5.455, 18.435], [6.256, 0.368, 22.057], [3.531, 3.863, 21.859], [1.003, 3.866, 22.054], [4.784, 7.366, 23.444], [1.422, 10.012, 14.397], [7.372, 9.117, 22.35], [2.119, 2.117, 22.342], [9.992, 6.628, 17.953], [5.93, 2.116, 23.87], [7.711, 0.375, 18.06], [2.635, 4.08, 14.339], [10.418, 0.386, 18.109], [4.783, 0.365, 23.442], [10.036, 3.865, 23.448], [1.078, 5.42, 14.503], [2.441, 0.34, 18.236], [1.006, 7.365, 22.056], [6.257, 7.367, 22.059], [3.798, 3.898, 19.794], [4.784, 3.866, 23.443], [5.931, 5.615, 23.871], [7.682, 7.55, 18.181], [6.335, 9.19, 18.466], [7.308, 5.67, 16.482], [7.371, 2.117, 22.349], [3.489, 2.114, 23.812], [3.491, 5.617, 23.814], [0.684, 5.615, 23.869], [10.036, 7.365, 23.448], [0.209, 8.59, 16.35], [9.04, 7.248, 19.751], [3.533, 7.362, 21.857], [5.057, 7.369, 17.829], [10.179, 8.939, 19.638], [8.781, 3.864, 21.866], [7.371, 5.617, 22.351], [5.93, 9.118, 23.87], [3.738, 0.396, 19.761], [7.577, 5.706, 20.123], [2.806, 8.746, 16.195], [8.483, 3.857, 16.248], [4.885, 5.725, 19.87], [4.049, 1.326, 13.816], [6.25, 9.319, 16.289], [1.41, 7.337, 14.3], [10.207, 5.498, 20.064], [10.279, 3.762, 17.984], [7.443, 0.469, 13.819], [8.972, 7.118, 16.461], [5.177, 0.623, 12.24], [3.29, 3.54, 16.181], [10.139, 1.311, 13.036], [1.123, 2.0, 18.465], [7.273, 0.592, 15.889], [9.711, 5.53, 15.326], [4.652, 8.19, 15.823], [1.786, 1.397, 13.674], [7.644, 2.04, 20.157], [5.11, 3.955, 18.082], [1.776, 5.309, 16.416], [6.548, 2.31, 16.445]]}, "structure_after_r2SCAN": {"cell_angstrom": [10.5, 10.5, 29.0], "elements": "O O O Si O O Si O O Si Si Si O O Si Si O Si O Si O Si Si Si O O Si O Si O O O Si Si O O Si O O Si O O Si O O O O O O O O O O Si O Si Si O O Si O O O O O O O O Si O O O O Hf Hf O O O O O O O O Hf Hf O O Hf O O O Hf O O O O Hf Hf O O O O Hf O Hf O O O Hf O Hf Hf O O O O O Hf Hf Hf O O O Hf Hf O O Hf O Hf O O O Hf O Hf O O O O Hf O Hf O O Ce O O O O O O O Sc Ce Ce O Sc Sc O Sc Ce O O O O", "tags": "0110111100111100010000100000110111010111101111010000110011100111100010102121122122212112121111111122221112222122121112211221221112222211211222111111111111111111111111", "positions_angstrom": [[9.99, 1.163, 5.326], [6.796, 1.203, 10.94], [4.25, 7.872, 13.602], [6.334, 0.602, 7.116], [10.151, 8.083, 9.261], [2.869, 3.285, 11.63], [7.154, 3.665, 11.714], [0.507, 9.178, 11.297], [8.33, 4.993, 7.818], [7.31, 4.896, 9.083], [-0.017, 1.662, 9.195], [4.233, 8.653, 9.764], [8.357, 9.556, 10.52], [0.588, 2.666, 10.312], [10.016, 8.405, 7.707], [2.273, 7.023, 6.936], [2.165, 5.665, 6.038], [7.562, 6.587, 11.482], [5.89, 4.426, 8.402], [10.462, 2.546, 6.115], [2.137, 4.033, 8.107], [7.879, 7.685, 5.893], [4.165, 4.286, 11.467], [8.198, 4.75, 6.202], [9.816, 9.944, 7.206], [5.176, 10.099, 6.564], [4.969, 8.501, 6.786], [7.59, 0.715, 6.097], [8.307, 1.245, 13.286], [7.218, 6.282, 9.912], [8.616, 7.689, 7.33], [4.463, 5.528, 12.444], [1.296, 3.728, 11.266], [9.619, 8.568, 10.705], [2.608, 6.528, 8.461], [7.706, 3.75, 10.184], [9.007, 10.452, 5.881], [5.503, 3.352, 11.678], [3.943, 4.817, 9.958], [7.721, 0.416, 9.885], [2.487, 0.338, 11.544], [3.49, 7.952, 6.341], [4.787, 7.118, 12.293], [9.01, 7.326, 11.591], [8.955, 1.381, 9.525], [8.698, 1.376, 14.909], [8.546, 9.016, 5.129], [7.505, 5.164, 12.273], [6.987, 0.029, 8.481], [0.841, 7.789, 6.985], [8.214, 6.169, 5.359], [1.482, 3.083, 5.754], [2.682, 9.09, 9.519], [0.986, 8.289, 14.852], [6.249, 7.796, 6.048], [5.566, 3.624, 7.003], [2.532, 5.141, 9.236], [6.391, 7.45, 12.179], [0.913, 0.357, 9.321], [2.477, 4.132, 6.522], [10.492, 2.224, 7.698], [7.767, 2.774, 12.93], [4.142, 7.456, 10.852], [4.962, 9.861, 10.552], [0.555, 3.787, 12.685], [5.664, 2.043, 7.316], [4.088, 3.887, 6.375], [4.992, 8.235, 8.375], [1.674, 9.967, 10.434], [6.736, 4.058, 5.955], [1.419, 5.122, 10.433], [9.41, 3.754, 5.772], [3.225, -0.109, 21.364], [8.8, -0.151, 19.192], [1.812, 5.148, 21.849], [2.162, 3.235, 17.775], [2.059, 8.76, 19.647], [8.433, 1.649, 23.329], [8.435, 8.645, 23.33], [2.095, 5.051, 19.7], [0.697, -0.102, 21.564], [5.948, 3.4, 21.564], [0.375, 8.649, 23.376], [6.08, 5.225, 17.93], [9.729, -0.102, 22.956], [1.424, 1.954, 15.302], [1.742, 6.867, 17.991], [1.813, 8.648, 21.85], [4.619, 1.761, 19.534], [8.434, 5.15, 23.331], [7.357, 3.424, 17.86], [8.815, 3.323, 19.312], [9.874, 1.619, 19.525], [7.346, 8.712, 19.688], [4.912, -0.006, 17.801], [2.098, 1.632, 19.739], [3.346, 6.916, 19.222], [6.036, 1.704, 18.083], [8.476, 6.892, 21.372], [3.183, 8.646, 23.322], [8.477, -0.106, 21.373], [0.374, 1.649, 23.377], [0.957, 8.842, 17.793], [4.561, 8.578, 19.402], [0.826, 4.991, 18.004], [5.949, -0.1, 21.564], [3.224, 3.395, 21.366], [0.696, 3.398, 21.561], [4.476, 6.898, 22.951], [0.943, 9.675, 14.049], [7.065, 8.649, 21.857], [1.811, 1.649, 21.849], [9.655, 6.123, 17.489], [5.622, 1.648, 23.378], [7.434, -0.082, 17.622], [2.872, 4.283, 14.117], [10.151, -0.06, 17.651], [4.476, -0.103, 22.95], [9.729, 3.398, 22.955], [0.934, 5.106, 14.247], [2.176, -0.019, 17.712], [0.698, 6.897, 21.563], [5.95, 6.9, 21.566], [3.481, 3.431, 19.295], [4.476, 3.398, 22.95], [5.623, 5.148, 23.378], [7.344, 7.072, 17.695], [6.051, 8.736, 18.042], [7.002, 5.17, 15.978], [7.063, 1.649, 21.856], [3.182, 1.646, 23.32], [3.183, 5.149, 23.321], [0.376, 5.147, 23.376], [9.729, 6.897, 22.955], [-0.312, 8.135, 15.847], [8.742, 6.784, 19.263], [3.226, 6.894, 21.365], [4.699, 6.949, 17.364], [9.866, 8.47, 19.135], [8.474, 3.396, 21.373], [7.064, 5.149, 21.858], [5.623, 8.65, 23.377], [3.441, -0.034, 19.27], [7.274, 5.23, 19.628], [2.255, 8.407, 15.895], [8.216, 3.413, 15.752], [4.585, 5.26, 19.35], [3.756, 1.344, 13.763], [5.949, 8.898, 15.889], [1.119, 7.008, 13.873], [9.901, 5.036, 19.629], [9.973, 3.305, 17.524], [7.0, 0.261, 13.447], [8.64, 6.656, 15.986], [4.916, 0.771, 12.122], [3.204, 3.078, 15.66], [9.672, 0.952, 12.532], [0.802, 1.585, 18.031], [7.019, 0.119, 15.527], [9.47, 5.08, 14.912], [4.217, 7.949, 15.553], [1.261, 1.08, 13.366], [7.349, 1.594, 19.676], [4.811, 3.488, 17.563], [1.504, 4.922, 16.083], [6.298, 1.862, 15.991]]}, "run_times": ["melt and quench of 2 cells with the learned potential PET-MAD, 64 runs (166 atoms): 2,159 to 4,455 s each on 4 vCPUs (AMD EPYC, Intel Xeon).", "r²SCAN relaxation, 127 runs (166 atoms): 387 to 5,953 s each on 16 vCPUs (AMD EPYC, Intel Xeon).", "HSE06 single point, 4 runs (166 atoms): 468 to 1,099 s each on 16 vCPUs (AMD EPYC, Intel Xeon)."]}